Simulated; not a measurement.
{"property": "binding energies and charge levels of a defect pair", "host": "silicon", "formula": "Si", "space_group": "Fd-3m", "defect": "Ga on a site of Si next to an interstitial Cu", "symbol": "Ga_Si–Cu_i", "method": "The defects' values and the gaps are calculated by DFT, and not measured. The main ones are the hybrid HSE06's, with r²SCAN's beside them where those were obtained. The program is the DFT code, a plane-wave PAW code, at 420 eV, with one mean-value k-point in each supercell. In every functional the cell is held at r²SCAN's lattice, and the host's sites and the distances between them are r²SCAN's. At each charge r²SCAN relaxed many starts in the small cell (sites, bonds made or broken, spins and random moves), and the best of those in the main cell. HSE06 then relaxed the best few at the charges that might be stable, with further starts where a carrier might settle on one atom. In the main cell the lowest states' energies add r²SCAN's change from that k-point to a 2×2×2 mesh. Charged cells have Kumagai and Oba's correction (Phys. Rev. B 89, 195205), by our own code, with the static permittivity. Band edges are the perfect crystal's in the same functional, a hybrid's from a coarse mesh plus r²SCAN's change to a fine one, and they aren't shifted to the measured gap. As a check of the size, r²SCAN's lowest structures were relaxed again in the large cell. There is no spin–orbit coupling, dispersion term or vibrational energy. Each run's spin is collinear and fixed. Open shells with no net spin were tried only on dangling bonds in a covalent crystal, or where some moments had turned over by themselves. Holes on separate anions were mostly tried only with parallel spins, so their net spin is undecided.", "known_error": "Against 60 measured levels of pairs, most of them in Si and none a deep one in an oxide, this method's HSE06 missed by 0.09 eV on average and by at most 0.42, so close levels or spins may be in the wrong order, and 14 of the 60 came out metastable or at or beyond a band's edge. Against 18 measured binding energies HSE06 missed by 0.21 eV on average and by at most 0.74, nearly always binding too strongly. Other functionals' values weren't checked against measurements. Levels in wide-gap oxides and nitrides are probably less sure, since they move with the share of exact exchange. The large cell moved about 95% of r²SCAN's levels and bindings by 0.09 eV or less, though it tends to move a layered host's further. Searching 61 defects again, with three times the random moves, found a lower state in HSE06 for 5 of them, by 0.2 to 0.5 eV, and at 7 of 183 stable charges.", "definitions": "The two parts are nearest neighbours of their kinds of site, and an interstitial lies beside its partner or on an atom beside it. A binding energy is the separate parts' energy less the pair's, so it's positive where they attract. At a fixed charge the parts share it in the cheapest way that their counted states allow, which may leave a hole (h⁺) or an electron (e⁻) to the crystal. At a given Fermi level each has its own stable charge, and electrons come and go at that level. A neutral defect is the lowest of its neutral state and its charged ones with their carriers given to the crystal, at the band's edge or self-trapped. Each charge has the lowest sites, shape and spin that were found for it, so a level may join states on unlike sites. Levels are thermodynamic. Stable charges, structures and unlabelled values are HSE06's. A level at or just beyond an edge is of a localised state, and may lie inside the real gap, above all where HSE06's is too narrow. Another functional's values are for the same charges, from its own valence band, and may lie outside its own gap. They're left out where no such state was obtained in it, or its lowest isn't counted. A state isn't counted if a carrier has over 30% of its weight spread on the far half of the atoms, so shallow, hydrogen-like levels are missing, and such a donor or acceptor shows as charged across the gap. Nor is one in which the host breaks down at an extreme charge, by joining its anions with more holes than the parts bring or by further atoms leaving their sites, though most that have a milder charge's shape do count, as do most pairs with v_O at +2. Such states weren't searched in full. A state's energy is its cell's less the perfect cell's, with its electrons exchanged at the valence band's top and no reservoir for its atoms. Its nearest atoms are in Å from its middle. An atom's moment is the spin in its share of the cell, which can be a neighbour's dangling bond's. A small v is a vacancy.", "notes_with_values_in_HSE06_unless_they_name_another_method": [], "band_gap_eV": {"HSE06": 1.14, "r2SCAN": 0.77}, "binding_energies": {"at_fixed_charge": [{"reaction": "Ga_Si(-1) + Cu_i(+1) → Ga_Si–Cu_i(0)", "binding_eV": {"HSE06": 0.57, "r2SCAN": 0.54, "r2SCAN_in_the_large_cell": 0.54}}], "by_fermi_level_in_HSE06": [{"fermi_level": "the valence band's top", "reaction": "Ga_Si(-1) + Cu_i(+1) → Ga_Si–Cu_i(0)", "binding_eV": {"HSE06": 0.57}}, {"fermi_level": "mid-gap", "reaction": "Ga_Si(-1) + Cu_i(+1) → Ga_Si–Cu_i(0)", "binding_eV": {"HSE06": 0.57}}, {"fermi_level": "the conduction band's bottom", "reaction": "Ga_Si(-1) + Cu_i(0) → Ga_Si–Cu_i(0) + e⁻", "binding_eV": {"HSE06": 0.46}}], "between_neutral_defects_in_HSE06": {"binding_eV": {"HSE06": 1.61}, "with_their_carriers_in_the_crystal": ["Ga_Si(-1)"]}}, "stable_charges_in_HSE06": [0], "charge_transition_levels": [], "parts_alone": {"Ga_Si": {"stable_charges_in_HSE06": [-1], "charge_transition_levels": []}, "Cu_i": {"stable_charges_in_HSE06": [1, 0], "charge_transition_levels": [{"transition": "(+1/0)", "above_valence_band_eV": {"HSE06": 1.03, "r2SCAN": 0.65, "r2SCAN_in_the_large_cell": 0.64}, "below_conduction_band_in_HSE06_eV": 0.11}]}}, "states": [{"method": "HSE06, with r²SCAN's change to the finer mesh in its energy", "charge": 0, "stable_for_fermi_levels_eV": [0.0, 1.14], "net_spin_μB": 0, "structure": "One Cu lies between the sites, with 1 Ga at 2.39 Å and 9 Si at 2.48 to 2.81 Å. One Ga lies on a 4-fold site of Si, with 4 Si at 2.34 to 2.46 Å and 1 Cu at 2.39 Å. Those two atoms are 2.39 Å apart.", "energy_eV": {"HSE06": -9769.979}, "of_which_Kumagai_Oba_correction_eV": 0, "nearest_atoms": ["Cu -0.69 -0.70 -0.69", "Ga 0.69 0.70 0.69", "Si 2.04 2.04 2.04", "Si 1.99 -0.78 -0.78", "Si -0.78 1.99 -0.78", "Si -0.78 -0.78 1.99", "Si -2.17 -2.17 0.65", "Si 0.65 -2.16 -2.17", "Si -2.17 0.65 -2.17", "Si -0.76 -3.49 -0.76", "Si -3.49 -0.76 -0.76", "Si -0.76 -0.76 -3.50"], "next_state_found": {"method": "HSE06, with r²SCAN's change to the finer mesh in its energy", "higher_by_eV": {"HSE06": 0.07}, "net_spin_μB": 0, "structure": "One Ga lies on a 4-fold site of Si, with 4 Si at 2.38 to 2.46 Å and 1 Cu at 2.62 Å. One Cu lies between the sites, with 9 Si at 2.39 to 2.88 Å and 1 Ga at 2.62 Å. Those two atoms are 2.62 Å apart."}}], "search": {"charges_tried": [-2, -1, 0, 1, 2], "r2SCAN_relaxations_in_the_small_cell": 286, "r2SCAN_relaxations_in_the_main_cell": 13, "HSE06_relaxations": 6}, "host_crystal": {"lattice": "relaxed in r²SCAN", "primitive_cell_Å": ["0.0000 2.7221 -2.7221", "-2.7221 -2.7221 0.0000", "0.0000 2.7221 2.7221"], "atoms_Å": ["Si -2.0415 0.6805 -2.0416", "Si -0.6805 2.0416 2.0416"], "static_permittivity_in_r2SCAN_xx_yy_zz": [11.7, 11.7, 11.7], "supercells": {"small": {"atoms": 64, "nearest_image_Å": 10.9}, "main": {"atoms": 216, "nearest_image_Å": 16.3, "matrix": [[-3, -6, -3], [-3, 0, 3], [-3, 0, -3]], "k_point": [0.23, -0.23, -0.25]}, "large": {"atoms": 512, "nearest_image_Å": 21.8}}}, "run_times": ["search of many r²SCAN relaxations, four at a time, in the small cell, 9 runs (64 to 65 atoms): 311 to 1,366 s each on 16 vCPUs (AMD EPYC).", "r²SCAN relaxation, in the main cell, 14 runs: 70 to 280 s each on 8 vCPUs (AMD EPYC).", "HSE06 band edges, in the primitive cell (2 atoms): 7 s on 32 vCPUs (AMD EPYC).", "r²SCAN band edges, in the primitive cell, 2 runs (2 atoms): 6 to 14 s each on 32 vCPUs (AMD EPYC).", "HSE06 relaxation, in the main cell, 7 runs: 7 to 17 s each on one H100.", "r²SCAN single point, in the main cell on 2×2×2 k-points, 12 runs: 87 to 413 s each on 16 vCPUs (AMD EPYC).", "r²SCAN single point, in the main cell, 5 runs: 65 to 149 s each on 8 vCPUs (AMD EPYC).", "r²SCAN relaxation, in the large cell: 113 s on 32 vCPUs (AMD EPYC).", "r²SCAN relaxation, in the large cell, 2 runs: 9 to 18 s each on one H100."]}